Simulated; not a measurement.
{"formula": "PtTe", "space_group": "R-3m", "property": "relaxed structure and ground state", "method": {"name": "HSEsol", "program": "dft", "in_general": "The crystal is relaxed with density functional theory in a plane-wave PAW code, using HSEsol, a hybrid of PBEsol with a quarter of exact exchange at short range, with spin. DFT starts from a learned potential's guess (PET-MAD or PET-OMat) where that lies near the starting structure, and from the starting structure too where the guess goes far. A few collinear magnetic orders are tried wherever a moment survives, and the relaxation keeps the starting symmetry unless such an order lowers it. All this is at 0 K, for perfectly ordered crystals, without zero-point energy, spin–orbit coupling, a Hubbard U or long-range dispersion forces. Here r²SCAN relaxes each crystal first and searches its magnetic orders. HSEsol then relaxes it again on a coarser k-mesh, and its energy is corrected to the usual mesh by the change that r²SCAN shows between the two. In HSE06, where we tested it, that leaves an error of about 2 meV per atom in an insulator, and up to 20 in a metal. Where both functionals give a crystal no moments and a gap of over 0.15 eV, and r²SCAN shows that the coarser mesh displaces its structure, that is corrected in the same way.", "caveats": ["HSEsol keeps HSE06's screening length, which HSE06's authors chose partly by its agreement with 13 solids' measured band gaps."]}, "notes": ["HSEsol began from r²SCAN's result, and ran on a coarser k-mesh. Its energy is corrected to the usual mesh by the change that r²SCAN shows between the two, which in a metal leaves it uncertain by 5 to 20 meV per atom."], "values": {"volume_Å3_per_atom": 22.19, "density_g_per_cm3": 12.07, "formation_energy_eV_per_atom": -0.46, "band_gap_eV": 0.0, "magnetic_order": "none"}, "structure": {"cell": {"a": 3.946, "c": 19.745}, "sites": [["Pt", "6c", 0, 0, 0.1302], ["Te", "6c", 0, 0, 0.4023]], "relaxed_in": "HSEsol", "starting_structure": "a measured one from the Crystallography Open Database", "before_relaxation": {"space_group": "R-3m", "cell": {"a": 3.963, "c": 19.98}, "sites": [["Pt", "6c", 0, 0, 0.13], ["Te", "6c", 0, 0, 0.402]]}}, "measured": ["Measured at an unlisted temperature: a = 3.963 Å and c = 19.980 Å (Zeitschrift für Kristallographie 193, 217, 1990; COD 8104022). The relaxed volume is 2.0% smaller. In the measured cell, the relaxed fractional coordinates put every atom within 0.01 Å of its measured place."], "notes_on_the_results": {"notes": ["Relaxed PtTe: space group R-3m, 4 atoms in the primitive cell, 22.19 Å³ per atom, 12.07 g/cm³", "Neighbours: Pt has 3 Te at 2.58 Å and 3 Pt at 2.70 Å. Te has 3 Pt at 2.58 Å.", "The strongest bonds, judged by their lengths, form layers, and the shortest contact between those is Te–Te at 3.55 Å.", "Formation energy: −0.460 eV per atom, from fcc Pt (space group Fm-3m, ferromagnetic in the lowest state that our search found in HSEsol, unlike the real metal) and trigonal Te (space group P3_121).", "Magnetism: no moments. No lower state with moments came from a search in r²SCAN, or from a start with high spins in HSEsol. HSEsol wasn't started with opposed spins, with which it often opens a gap in a salt whose d levels are partly filled. So such a state may lie lower.", "r²SCAN had relaxed the crystal to 23.62 Å³ per atom.", "Band gap (HSEsol): none, so it is a metal."]}, "run_times": {"this_calculation": ["r²SCAN single point, 6 runs (4 atoms): from 4 s (108 k-points, spin-polarised) to 14 s (2,704 k-points) on 4 vCPUs (AMD EPYC), summing to 41 s.", "r²SCAN relaxation (4 atoms, 500 k-points, 8 steps): 10 s on 4 vCPUs (AMD EPYC).", "r²SCAN relaxation (4 atoms, 2,704 k-points, 5 steps): 12 s on 16 vCPUs (AMD EPYC).", "r²SCAN+U single point, 8 runs: from 6 s to 13 s (both of those: 4 atoms, 392 k-points, spin-polarised, light settings) on 4 vCPUs (AMD EPYC), summing to 72 s.", "r²SCAN+U single point, 4 runs (spin-polarised): from 5 s (8 atoms, 196 k-points, light settings) to 9 s (4 atoms, 2,704 k-points) on 16 vCPUs (AMD EPYC), summing to 27 s.", "HSEsol single point, 4 runs (4 atoms, 256 k-points): from 19 s to 47 s (spin-polarised) on 16 vCPUs (AMD EPYC), summing to 2.3 min.", "PBEsol+U single point (4 atoms, 32 k-points, spin-polarised): 4 s on 4 vCPUs (AMD EPYC).", "HSEsol relaxation (4 atoms, 256 k-points, 8 steps): 2.4 min on 16 vCPUs (AMD EPYC).", "Together these used 94 vCPU-minutes."]}}